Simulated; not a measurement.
{"film": "Ir", "face": "Ir(111)", "precursor": "Ir(hfac)(CO)2", "co_reactants": ["CH3OH"], "abbreviations": {"Hhfac": "hexafluoroacetylacetone (enol), C5H2O2F6", "hfac": "hexafluoroacetylacetonate, C5HO2F6"}, "about": "A calculated cycle of thermal atomic layer deposition (ALD), in growth on one face of the film itself, so it says nothing of nucleation on another material. Its values are calculated, and use a measurement only where they say so. The precursor and the process may never have been tried, and volatility wasn't calculated. * marks an adsorbed species, (g) a gas and (s) a solid. Formulas show which atoms are joined, and no multiple bonds.", "caveat": "In rev-vdW-DF2's tests of this slab with Cl, CO and an adatom, a finer k-mesh than the energies' moved an energy of adsorption by up to 0.02 eV (1.0%), a wider cell (where the site was the same) by 0.05 eV (2.3%), and more held layers by 0.06 eV (2.9%), where the percentages are of those energies' mean size.", "series": ["Thermal ALD on Ir(111) with CH3OH, in which the metal's precursor changes", "Thermal ALD on Ir(111) from Ir(hfac)(CO)2, in which the co-reactant changes", "Thermal ALD from Ir(hfac)(CO)2 and CH3OH, in which the film or its face changes"], "conditions": "Ir(hfac)(CO)2 at 10 Pa for 2 s, then CH3OH at 100 Pa for 10 s, each followed by 5 s in vacuum.", "method": {"slab": "The slab was cut from the crystal at rev-vdW-DF2's lattice (a = 3.859 Å), and is 11.1 Å thick, with its lowest 67% of atoms held.", "dft": "Plane-wave PAW DFT in our DFT code. Each adsorbed fragment and each step was calculated alone on a slab about 11 to 14 Å wide. Learned potentials proposed poses and paths, and rev-vdW-DF2 gave the structures and the adsorbates' harmonic vibrations. r²SCAN+rVV10, optB88-vdW and RPBE are single points on those. optB88-vdW is close kin to rev-vdW-DF2, so their agreement shows little. RPBE has no dispersion, and can leave a molecule unbound on those structures, which acts as a false barrier to its landing, so its kinetics means little for bulky precursors.", "network": "The steps were listed by rule: the loss of each ligand, the scissions of small fragments, chosen transfers of H and of ligands, and the ways to volatile products. A step outside that list may be faster. A metal complex or silane that any of our cycles doses is taken only in the pose in which it lands, even where a step makes it on the face. Some have a form that is lower by 0.2 to about 2 eV, so such a step can be far too slow. A larger ligand breaks down only by the one or two routes that a rough search with the learned potential PET-MAD found easiest, and takes H in one order. That choice matters: for one Ru precursor, adding other cycles' carbon fragments cut the growth 7 to 600 times, and the precursor's own deposition thousands of times.", "rates": "Harmonic transition-state theory, on the adsorbates' own modes less a saddle's lowest, with those under 50 cm⁻¹ raised to that, and ideal gases with their full entropy. There's no tunnelling, and equivalent paths count once. Diffusion and a molecule's landing in its adsorbed state are assumed to have no barrier. An atom joins or leaves a solid, with no barrier, as a bare adatom. On a flat face a lone one usually lies well above the solid, so the last ligand may leave more easily at a real step or island. A metal atom can also do so with one of the face's O, as at a kink, and in a further run with one halogen. Either can give etching, which may or may not be real. Where DFT's layers of a compound film's own elements, or of Al or Zn, gather into islands, atoms also pass straight between those and the solids, which can speed etching as well as growth, though a step's values are a lone adatom's. Other atoms first have to leave theirs.", "simulation": "Our own mean-field rate equations, with 15 sites a nm² and nothing fitted to measurements, ran from the clean face for up to 100 cycles. Residues can go on building up for thousands, so even a growth that isn't marked as still changing may later fall, or stop. By-products never return, one with a metal, Si or B but no C or H leaves no faster than its vapour pressure in that functional allows (where it isn't also a reactant, and the calculated solids and 100 Pa of O2 can make it up; RPBE's is often many powers of ten above the others', and can give false etching), and the face keeps its structure. In a cycle, residues stay on top and block the face, and a solid that their chemical potentials favour is only noted. The precursor was also run by itself, on the steps that all its cycles on this face share, and once more with its metal's carbides, nitrides, oxides and phosphides free to grow and one atomic layer of the film within reach. Any carbon of its own can also become graphite, with no barrier, in a third such run, and in no other. In those three its own O, and its N except on a nitride, are crowded as its other fragments are. No other solid has a surface of its own, so the model can miss the growth of an oxide that ends a real window. The cycles ended sooner only where they repeated exactly, or were very slow to integrate. Any others are marked as still changing if their deposit varied by over 5% plus 0.005 atoms a nm² in the last 30, unless they swing. A swing's mean can depend on the time steps. Bare foreign adatoms that are under 1e-20 a site name no solid, unless the face also holds islands of them, or bare carbon chains.", "crowding": "A fragment's binding weakens as in DFT's layers of it, or of one with the same two or more atoms other than H, and steeply beyond the densest, which a small cell can make too sharp for a large ligand. Any other, and NH3, is raised by the layer's spreading pressure times its van der Waals footprint, and if it's volatile by at most its binding. Any attraction in DFT's layers is left out, unless single atoms gather into islands. A gas with a calculated vapour pressure counts as volatile above 1e-4 Pa, a sharp switch that can itself start or stop the growth. Only this cycle's own layers lend their curves, so another cycle on this face may crowd the same fragment differently. A molecule that may lie on top of the layer takes almost no room, so one that evaporates slowly can pile up past a layer. A metal complex's saddle is raised as its reactants are, and any other by the mean of its two sides. There are no hydrogen bonds between unlike species, so NH3 and H2O are hindered too much. In 5678 of our rev-vdW-DF2 calculations of a fragment or a saddle in a layer of another, made after this rule was chosen, the mean rise was 0.52 eV, and 0.80 eV by this rule, whose mean error was 0.50 eV (77% of the rises' mean size). 40% of those layers were of O, CO, Cl or F, and 75% on pure metals. A full layer can jam, since a step's products need their whole size in it, which can give a false lack of growth. Growth can be very sensitive to those sizes: making one residue 7% smaller cut one cycle's a hundredfold, and giving fragments that differ only in H their own sizes, in place of one, moved some onsets by over 200 K, in several functionals alike. The model also assumes that H crowds only H, that bare metal atoms crowd only each other, that a co-reactant's own O, N, halogen, Si, B, Al or Zn species crowd only each other (but for O beside a halide or oxide precursor), and that all the rest crowd each other. In DFT's layers those groups do crowd each other. The assumption stands in for a real layer's defects and for reactions on top of it, so the groups' amounts can add up to more than a real face holds. One further run has a single group. Where a layer was calculated in two cells, and its lone fragment binds more strongly in the wider one than in the narrower, that gain is left out, as is any smaller repulsion."}, "checks_against_measurements": ["This model missed our pass mark against published processes (70% of each outcome right, and temperatures within 50 K, better than guessing their median and 75% in order). So did an earlier version, whose cases guided its changes. It ran at its own doses, on flat faces, and is fitted to no case, but wasn't built blind to any. Growth counted, self-limited or not, at any temperature that the paper tried, unless one foreign solid stayed favoured. The figures are rev-vdW-DF2's. Its new cases are too few for a pass. Of 6 processes that grew the metal, it grew it in 3, but all of those are just old cases with one more dose. In 6 that grew an oxide or a nitride, it grew no metal, but nothing else either. For 7 precursors, its temperatures of decomposition were a mean 219 K from the published ones (42% of the absolute temperature; +162 K with its sign), or 120 K (23%; +40 K) if their carbon can become graphite, against 85 K for guessing their median. Many of the published ones are only upper bounds, and one is disputed. On the old cases, which are no test of the changes, it grew the metal in 19 of the 24 that did (RPBE in 4, and rev-vdW-DF2 in 2 if every adsorbate crowds every other), and wrongly in 3 of the 11 that didn't. It was off by 78 K (16%; +58 K) in 18 lowest reported temperatures of growth, against 47 K for guessing, and by 267 K (50%; +255 K) in 8 of decomposition, or 126 K (24%; +37 K) with graphite, against 86 K. Temperatures outside 50 to 650 °C count as those ends, and without graphite 9 of the 15 precursors didn't decompose below 650 °C. Most of the processes that grew the metal burn the ligands of Ru, Rh or Ir, and none confirms the model's growth from a chloride, or of a silicide or an aluminide.", "Against the tabulated enthalpies of 26 whole reactions of 12 precursors (halides, carbonyls and RuO₄), for each molecule of precursor, the mean absolute error was 1.57 eV (47% of the mean size) in rev-vdW-DF2, 1.59 (47%) in r²SCAN+rVV10, 1.94 (57%) in optB88-vdW and 1.76 (52%) in RPBE. Every one was too far uphill in every method, so the methods' spread doesn't show this error. VASP repeated three of them in all but RPBE, and was a further 0.05 to 0.36 eV uphill (2% to 13% of the error). In rev-vdW-DF2, 93 differences between them of over 0.3 eV (5.1 on average) were 15% off, and 95% had the right sign. So rev-vdW-DF2 missed our pass mark (0.5 eV and 15%). For 3 that burn two precursors' ligands, the mean absolute error was 5.53 eV (8.9% of the mean size) in rev-vdW-DF2, 4.46 (7.1%) in r²SCAN+rVV10, 5.67 (9.1%) in optB88-vdW and 4.88 (7.8%) in RPBE. So rev-vdW-DF2 missed our pass mark (the same).", "Against 15 barriers of small molecules on Ru, Rh, Ir and NiAl, derived from measurements (three are those of functionals that match molecular beams, one of them RPBE), the mean absolute error was 0.41 eV (46% of the mean size) in rev-vdW-DF2, 0.50 (55%) in r²SCAN+rVV10, 0.35 (39%) in optB88-vdW and 0.16 (18%) in RPBE. On average rev-vdW-DF2 put the 7 from the gas 0.56 eV (77%) too low, the 5 splittings on the surface 0.29 eV (31%) too low and the 3 recombinations 0.28 eV (22%) too high. In rev-vdW-DF2, 29 differences between them of over 0.2 eV (0.87 on average) were 58% off, and 86% had the right sign. So rev-vdW-DF2 missed our pass mark (0.2 eV and 25%, with differences under 50% off and 85% right in sign). RPBE met it. Trends between faces are barely tested. No measured case had a halogen, a precursor or a large ligand, or was on Mo or a silicide.", "Against 9 binding energies of H, O and small molecules on Ru, Rh and Ir, derived from measurements, the mean absolute error was 0.33 eV (29% of the mean size) in rev-vdW-DF2, 0.49 (43%) in r²SCAN+rVV10, 0.33 (29%) in optB88-vdW and 0.29 (25%) in RPBE. In rev-vdW-DF2, all of them were too strong. RPBE's error is mostly that of NH₃ and two alkanes, which it binds too weakly or not at all. In rev-vdW-DF2, 7 differences between them of over 0.2 eV (0.61 on average) were 25% off, and 100% had the right sign. So rev-vdW-DF2 missed our pass mark (0.2 eV and 25%, with differences under 50% off and 85% right in sign). Trends between faces are barely tested. No measured case had a halogen, a precursor or a large ligand, or was on Mo or a compound."], "this_network": {"fragments": 58, "steps": {"with a saddle": 84, "with an estimated top": 3, "dropped, since a fragment of theirs falls apart by itself": 1}, "layers": 12}, "how_steps_are_given": "Each functional's list is the reaction energy and the barrier (electronic, in eV), and log10 of the rate constant per second at 200, 300 and 400 °C. All are for the bare face, and count from reactants that lie apart, so crowding changes them. A rate is the constant times each reactant's coverage, and a landing's is for one site at its dose's pressure. The bonds and the prefactor are rev-vdW-DF2's, and the prefactor goes with the electronic barrier at 300 °C. The lists of fastest steps rank only scissions, chosen transfers and desorption, and not additions or most other reverse steps, which may be faster.", "cycle": {"simulation": "rev-vdW-DF2's at 550 °C", "outcome": "self-limited growth, with solid C favoured", "its last cycle's balance for each Ir atom, to two figures, without traces but with side reactions, which an endless supply of gas can make huge": "Ir(hfac)(CO)2(g) + 240 CH3OH(g) → Ir(s) + 0.56 CO2(g) + 78 HCHO(g) + 2 C2H2(g) + 160 CO(g) + 400 H2(g) + 0.42 H2O(g) + 5.9 HF(g)", "route": "One closed route along that cycle's net flows, for one unit of Ir. Others run beside it, so its net reaction needn't be the balance.", "net": {"reaction": "Ir(hfac)(CO)2(g) + 3 CH3OH(g) → Ir(s) + 3/2 C2H2(g) + 7 CO(g) + 2 H2(g) + 6 HF(g)", "electronic energy, and free energy at 200, 300 and 400 °C with each gas at 1 bar, in eV": {"rev-vdW-DF2": [8.33, -1.73, -3.56, -5.39], "r²SCAN+rVV10": [9.5, -0.56, -2.39, -4.22], "optB88-vdW": [8.01, -2.05, -3.88, -5.72], "RPBE": [6.39, -3.67, -5.5, -7.33]}, "agreement": "The functionals agree on the sign at 300 °C, where they differ by up to 3.11 eV, or 81% of its mean size.", "by_other_methods": {"about": "Enthalpy at 298 K, partly from measurement. The gases and the solid's free atoms are in each method, in Gaussians, with rev-vdW-DF2's vibrations. The atoms condense by their elements' measured enthalpies of sublimation (CRC Handbook, 2000), and a compound forms from its elements in rev-vdW-DF2. It has no spin–orbit coupling, whose lowering of a heavy atom would put deposition further downhill. No rate or simulation uses it. Against the tabulated enthalpies of 12 reductions of gaseous halides and oxides by H₂, the mean absolute error was 0.46 eV (20% of the mean size) in ωB97M-V, 0.55 (23%) in ωB97M(2) and 0.35 (15%) in CCSD(T). So ωB97M-V missed our pass mark (0.5 eV and 15%). On the 26 reactions by which the slabs' methods were checked, the mean absolute error was 0.72 eV (21% of the mean size) in ωB97M-V, 0.85 (25%) in ωB97M(2) and 0.32 (9.4%) in CCSD(T). On the 3 that burn ligands, the mean absolute error was 1.68 eV (2.7% of the mean size) in ωB97M-V, 1.68 (2.7%) in ωB97M(2) and 0.32 (2.1%) in CCSD(T) (on the 1 that gave a value). No scored case had Rh or Ir.", "enthalpy_at_25_°C_eV": {"CCSD(T)": 4.35, "ωB97M-V": 4.97, "ωB97M(2)": 5.28}}}, "doses": [{"dose": "Ir(hfac)(CO)2", "sum": "Ir(hfac)(CO)2(g) + 3 C* → Ir(s) + 4 CO(g) + 1/2 H2(g) + 6 CF*", "steps": [{"step": "Ir(hfac)(CO)2(g) → Ir(hfac)(CO)2*", "rev-vdW-DF2": [-2.85, 0.0, 3.6, 3.5, 3.5], "r²SCAN+rVV10": [-3.62, 0.0, 3.6, 3.5, 3.5], "optB88-vdW": [-2.84, 0.0, 3.6, 3.5, 3.5], "RPBE": [-0.07, 0.0, -2.3, -2.4, -2.4]}, {"step": "Ir(hfac)(CO)2* → Ir(hfac)(CO)* + CO*", "rev-vdW-DF2": [-0.17, 0.32, 9.6, 10.3, 10.7], "r²SCAN+rVV10": [-0.23, 0.28, 10.1, 10.6, 11.0], "optB88-vdW": [-0.2, 0.3, 9.8, 10.4, 10.8], "RPBE": [-0.38, 0.22, 10.6, 11.1, 11.4], "bonds_at_the_saddle": "Ir–C 2.92 Å", "log10_prefactor": 13.1}, {"step": "Ir(hfac)(CO)* → Ir(hfac)* + CO*", "rev-vdW-DF2": [-0.08, 0.44, 8.3, 9.2, 9.9], "r²SCAN+rVV10": [0.15, 0.65, 6.2, 7.4, 8.3], "optB88-vdW": [-0.07, 0.43, 8.5, 9.4, 10.0], "RPBE": [-1.31, 0.0, 13.0, 13.1, 13.1], "bonds_at_the_saddle": "Ir–C 2.72 Å", "log10_prefactor": 13.1}, {"step": "Ir(hfac)* → Ir(CF3C(O)CC(CF3)O)* + H*", "rev-vdW-DF2": [0.0, 1.24, 1.0, 2.9, 4.4], "r²SCAN+rVV10": [-0.38, 1.02, 3.4, 5.0, 6.1], "optB88-vdW": [0.13, 1.4, -0.7, 1.6, 3.2], "RPBE": [1.36, 2.58, -13.3, -8.8, -5.6], "bonds_at_the_saddle": "C–H 1.50 Å", "log10_prefactor": 13.9}, {"step": "Ir(CF3C(O)CC(CF3)O)* → Ir* + CF3C(O)CC(CF3)O*", "rev-vdW-DF2": [0.37, 1.01, 2.5, 4.5, 5.8], "r²SCAN+rVV10": [0.48, 1.1, 1.5, 3.6, 5.1], "optB88-vdW": [0.31, 0.95, 3.2, 5.0, 6.3], "RPBE": [0.12, 0.87, 4.0, 5.7, 6.8], "bonds_at_the_saddle": "Ir–O 2.61 Å", "log10_prefactor": 13.4}, {"step": "CF3C(O)CC(CF3)O* → CC(CF3)O* + CF3CO*", "rev-vdW-DF2": [-0.19, 0.61, 6.9, 7.9, 8.6], "r²SCAN+rVV10": [-0.28, 0.56, 7.4, 8.3, 9.0], "optB88-vdW": [-0.11, 0.7, 5.9, 7.1, 7.9], "RPBE": [-0.24, 0.77, 5.0, 6.4, 7.3], "bonds_at_the_saddle": "C–C 1.98 Å", "log10_prefactor": 13.2}, {"step": "CC(CF3)O* → CF3CO* + C*", "rev-vdW-DF2": [-0.12, 0.64, 6.4, 7.6, 8.4], "r²SCAN+rVV10": [-0.22, 0.62, 6.6, 7.8, 8.6], "optB88-vdW": [-0.13, 0.65, 6.3, 7.5, 8.4], "RPBE": [-0.18, 0.63, 6.5, 7.7, 8.5], "bonds_at_the_saddle": "C–C 2.04 Å", "log10_prefactor": 13.3}, {"step": "CF3CO* → CCF3* + O*", "times": "2", "rev-vdW-DF2": [-0.44, 1.4, -1.5, 1.0, 2.8], "r²SCAN+rVV10": [-0.5, 1.47, -2.3, 0.4, 2.2], "optB88-vdW": [-0.38, 1.46, -2.1, 0.5, 2.4], "RPBE": [-0.24, 1.62, -3.9, -0.9, 1.1], "bonds_at_the_saddle": "O–C 1.84 Å", "log10_prefactor": 13.3}, {"step": "CCF3* → CCF2* + F*", "times": "2", "rev-vdW-DF2": [0.48, 1.13, 1.0, 3.1, 4.5], "r²SCAN+rVV10": [0.43, 1.17, 0.5, 2.7, 4.2], "optB88-vdW": [0.47, 1.11, 1.2, 3.2, 4.7], "RPBE": [0.61, 1.31, -1.0, 1.4, 3.1], "bonds_at_the_saddle": "C–F 1.97 Å", "log10_prefactor": 13.0}, {"step": "CCF2* → CCF* + F*", "times": "2", "rev-vdW-DF2": [0.75, 0.89, 3.7, 5.3, 6.4], "r²SCAN+rVV10": [0.74, 0.89, 3.7, 5.3, 6.4], "optB88-vdW": [0.7, 0.86, 4.1, 5.6, 6.7], "RPBE": [0.74, 1.0, 2.5, 4.3, 5.6], "bonds_at_the_saddle": "C–F 1.92 Å", "log10_prefactor": 13.1}, {"step": "CCF* → CF* + C*", "times": "2", "note": "Its top is the highest of several saddles.", "rev-vdW-DF2": [-1.06, 0.51, 7.7, 8.6, 9.2], "r²SCAN+rVV10": [-1.18, 0.48, 8.1, 8.9, 9.5], "optB88-vdW": [-1.0, 0.59, 6.9, 7.9, 8.6], "RPBE": [-0.94, 0.6, 6.8, 7.8, 8.6], "bonds_at_the_saddle": "C–C 1.88 Å", "log10_prefactor": 13.1}, {"step": "C* + F* → CF*", "times": "4", "rev-vdW-DF2": [-0.6, 0.97, 2.4, 4.2, 5.5], "r²SCAN+rVV10": [-0.49, 1.09, 1.1, 3.1, 4.6], "optB88-vdW": [-0.56, 0.99, 2.1, 4.0, 5.3], "RPBE": [-0.67, 0.98, 2.3, 4.1, 5.4], "bonds_at_the_saddle": "C–F 1.87 Å", "log10_prefactor": 12.7}, {"step": "C* + O* → CO*", "times": "2", "rev-vdW-DF2": [-1.25, 1.87, -6.5, -3.0, -0.6], "r²SCAN+rVV10": [-1.18, 2.06, -8.5, -4.7, -2.0], "optB88-vdW": [-1.36, 1.87, -6.5, -3.0, -0.6], "RPBE": [-1.66, 1.83, -6.0, -2.6, -0.3], "bonds_at_the_saddle": "C–O 1.82 Å", "log10_prefactor": 13.4}, {"step": "CO* → CO(g)", "times": "4", "rev-vdW-DF2": [2.18, 2.18, -6.5, -2.7, 0.0], "r²SCAN+rVV10": [2.43, 2.43, -9.2, -4.8, -1.8], "optB88-vdW": [2.13, 2.13, -6.0, -2.3, 0.4], "RPBE": [1.8, 1.8, -2.5, 0.7, 2.9], "log10_prefactor": 16.5}, {"step": "2 H* → H2*", "times": "1/2", "rev-vdW-DF2": [0.96, 1.01, 4.0, 6.0, 7.3], "r²SCAN+rVV10": [1.18, 1.19, 2.2, 4.4, 6.0], "optB88-vdW": [0.88, 0.95, 4.7, 6.5, 7.8], "RPBE": [0.77, 0.93, 4.9, 6.7, 7.9], "bonds_at_the_saddle": "H–H 0.76 Å", "log10_prefactor": 14.9}, {"step": "H2* → H2(g)", "times": "1/2", "rev-vdW-DF2": [0.05, 0.05, 11.1, 11.0, 11.0], "r²SCAN+rVV10": [0.06, 0.06, 11.0, 10.9, 10.9], "optB88-vdW": [0.06, 0.06, 11.0, 10.9, 10.9], "RPBE": [-0.02, 0.0, 11.8, 11.6, 11.5], "log10_prefactor": 11.4}, {"step": "Ir* → Ir(s)", "reaction_energy_eV": {"rev-vdW-DF2": -1.83, "r²SCAN+rVV10": -1.93, "optB88-vdW": -1.73, "RPBE": -1.72}}]}, {"dose": "CH3OH", "sum": "3 CH3OH(g) + 6 CF* → 3/2 C2H2(g) + 3 CO(g) + 3/2 H2(g) + 6 HF(g) + 3 C*", "steps": [{"step": "CH3OH(g) → CH3OH*", "times": "3", "rev-vdW-DF2": [-0.71, 0.0, 5.2, 5.1, 5.1], "r²SCAN+rVV10": [-0.9, 0.0, 5.2, 5.1, 5.1], "optB88-vdW": [-0.73, 0.0, 5.2, 5.1, 5.1], "RPBE": [-0.04, 0.0, 1.5, 1.7, 1.8]}, {"step": "CH3OH* → CH2OH* + H*", "times": "3", "rev-vdW-DF2": [-0.22, 0.72, 6.8, 7.9, 8.7], "r²SCAN+rVV10": [-0.32, 0.75, 6.5, 7.7, 8.5], "optB88-vdW": [-0.16, 0.81, 5.9, 7.1, 8.1], "RPBE": [-0.01, 0.75, 6.5, 7.7, 8.5], "bonds_at_the_saddle": "C–H 1.53 Å", "log10_prefactor": 14.3}, {"step": "CH2OH* → CH2* + OH*", "times": "3", "note": "In DFT further bonds parted beyond its top.", "rev-vdW-DF2": [0.11, 0.77, 7.2, 8.6, 9.5], "r²SCAN+rVV10": [0.06, 0.79, 7.1, 8.4, 9.4], "optB88-vdW": [0.13, 0.71, 7.9, 9.1, 9.9], "RPBE": [0.18, 0.7, 8.0, 9.2, 10.0], "bonds_at_the_saddle": "C–O 2.77 Å", "log10_prefactor": 15.3}, {"step": "CF* → C* + F*", "times": "6", "rev-vdW-DF2": [0.6, 1.57, -3.4, -0.5, 1.5], "r²SCAN+rVV10": [0.49, 1.59, -3.5, -0.6, 1.4], "optB88-vdW": [0.56, 1.55, -3.2, -0.3, 1.7], "RPBE": [0.67, 1.65, -4.2, -1.2, 0.9], "bonds_at_the_saddle": "C–F 1.87 Å", "log10_prefactor": 13.3}, {"step": "CH2* → CH* + H*", "times": "3", "rev-vdW-DF2": [-0.74, 0.07, 12.2, 12.3, 12.4], "r²SCAN+rVV10": [-0.85, 0.06, 12.4, 12.4, 12.5], "optB88-vdW": [-0.67, 0.11, 11.9, 12.0, 12.1], "RPBE": [-0.67, 0.1, 11.9, 12.0, 12.2], "bonds_at_the_saddle": "C–H 1.13 Å", "log10_prefactor": 13.0}, {"step": "2 CH* → C2H2*", "times": "3/2", "rev-vdW-DF2": [0.63, 1.26, -0.6, 1.8, 3.5], "r²SCAN+rVV10": [0.71, 1.31, -1.2, 1.3, 3.0], "optB88-vdW": [0.56, 1.23, -0.3, 2.0, 3.6], "RPBE": [0.58, 1.23, -0.3, 2.0, 3.6], "bonds_at_the_saddle": "C–C 2.33 Å", "log10_prefactor": 12.9}, {"step": "C2H2* → C2H2(g)", "times": "3/2", "rev-vdW-DF2": [3.06, 3.06, -14.7, -9.2, -5.3], "r²SCAN+rVV10": [3.38, 3.38, -18.1, -12.0, -7.7], "optB88-vdW": [2.89, 2.89, -13.0, -7.7, -4.0], "RPBE": [2.31, 2.31, -6.8, -2.6, 0.3], "log10_prefactor": 17.7}, {"step": "OH* + C* → COH*", "times": "3", "rev-vdW-DF2": [-0.81, 0.9, 3.6, 5.3, 6.5], "r²SCAN+rVV10": [-0.68, 1.03, 2.3, 4.2, 5.5], "optB88-vdW": [-0.81, 0.89, 3.7, 5.4, 6.6], "RPBE": [-1.01, 0.8, 4.7, 6.2, 7.2], "bonds_at_the_saddle": "C–O 2.12 Å", "log10_prefactor": 13.2}, {"step": "COH* → CO* + H*", "times": "3", "rev-vdW-DF2": [-0.7, 1.08, 2.9, 4.6, 5.8], "r²SCAN+rVV10": [-0.79, 1.15, 2.1, 4.0, 5.3], "optB88-vdW": [-0.8, 1.11, 2.5, 4.3, 5.6], "RPBE": [-0.86, 1.13, 2.3, 4.1, 5.4], "bonds_at_the_saddle": "O–H 1.33 Å", "log10_prefactor": 14.1}, {"step": "CO* → CO(g)", "times": "3", "values": "as above"}, {"step": "F* + H* → HF*", "times": "6", "rev-vdW-DF2": [0.08, 0.58, 7.2, 8.2, 8.9], "r²SCAN+rVV10": [0.24, 0.68, 6.2, 7.3, 8.1], "optB88-vdW": [0.11, 0.63, 6.7, 7.8, 8.5], "RPBE": [-0.15, 0.62, 6.9, 7.9, 8.6], "bonds_at_the_saddle": "F–H 1.31 Å", "log10_prefactor": 13.3}, {"step": "HF* → HF(g)", "times": "6", "rev-vdW-DF2": [0.17, 0.17, 11.9, 12.1, 12.2], "r²SCAN+rVV10": [0.22, 0.22, 11.3, 11.6, 11.7], "optB88-vdW": [0.19, 0.19, 11.7, 11.9, 12.0], "RPBE": [0.03, 0.03, 13.0, 13.1, 13.1], "log10_prefactor": 13.5}, {"step": "2 H* → H2*", "times": "3/2", "values": "as above"}, {"step": "H2* → H2(g)", "times": "3/2", "values": "as above"}]}]}, "competing_reactions": {"fastest_steps_of_each_reactant_and_ligand": {"Ir(hfac)(CO)2*": [{"step": "Ir(hfac)(CO)2* → Ir(hfac)(CO)* + CO*", "values": "as above"}, {"step": "Ir(hfac)(CO)2* → Ir(CO)2* + hfac*", "note": "Its top is the highest of several saddles.", "rev-vdW-DF2": [0.14, 0.85, 4.2, 5.8, 6.9], "r²SCAN+rVV10": [0.12, 0.81, 4.6, 6.1, 7.2], "optB88-vdW": [0.18, 0.87, 3.9, 5.6, 6.7], "RPBE": [-0.08, 0.88, 3.9, 5.5, 6.7], "bonds_at_the_saddle": "Ir–O 2.31 Å", "log10_prefactor": 13.3}, {"step": "Ir(hfac)(CO)2* → Ir(CF3C(O)CC(CF3)O)(CO)2* + H*", "rev-vdW-DF2": [-0.1, 1.06, 3.5, 5.3, 6.6], "r²SCAN+rVV10": [-0.16, 1.05, 3.7, 5.4, 6.7], "optB88-vdW": [0.01, 1.18, 2.2, 4.2, 5.6], "RPBE": [-0.15, 1.0, 4.1, 5.8, 7.0], "bonds_at_the_saddle": "C–H 1.47 Å", "log10_prefactor": 14.6}, {"step": "Ir(hfac)(CO)2* → Ir(hfac)(CO)2(g)", "rev-vdW-DF2": [2.85, 2.85, -10.7, -5.4, -1.8], "r²SCAN+rVV10": [3.62, 3.62, -18.9, -12.2, -7.5], "optB88-vdW": [2.84, 2.84, -10.7, -5.4, -1.7], "RPBE": [0.07, 0.07, 13.0, 13.1, 13.1], "log10_prefactor": 19.6}], "CH3OH*": [{"step": "hfac* + CH3OH* → Hhfac* + CH3O*", "rev-vdW-DF2": [0.13, 0.13, 11.0, 11.3, 11.5], "r²SCAN+rVV10": [0.12, 0.12, 11.0, 11.3, 11.5], "optB88-vdW": [0.15, 0.15, 10.7, 11.1, 11.3], "RPBE": [0.28, 0.28, 9.4, 9.9, 10.3], "bonds_at_the_saddle": "O–H 1.57 Å, O–H 1.05 Å", "log10_prefactor": 12.4}, {"step": "CH3OH* → CH3OH(g)", "rev-vdW-DF2": [0.71, 0.71, 9.6, 10.7, 11.4], "r²SCAN+rVV10": [0.9, 0.9, 7.5, 9.0, 10.0], "optB88-vdW": [0.73, 0.73, 9.4, 10.5, 11.3], "RPBE": [0.04, 0.04, 13.0, 13.1, 13.1], "log10_prefactor": 16.9}, {"step": "CH3OH* → CH2OH* + H*", "values": "as above"}], "CO*": [{"step": "CO* → CO(g)", "values": "as above"}, {"step": "CO* → C* + O*", "rev-vdW-DF2": [1.25, 3.12, -20.5, -14.8, -10.8], "r²SCAN+rVV10": [1.18, 3.24, -21.8, -15.9, -11.8], "optB88-vdW": [1.36, 3.23, -21.7, -15.8, -11.7], "RPBE": [1.66, 3.49, -24.5, -18.1, -13.6], "bonds_at_the_saddle": "C–O 1.82 Å", "log10_prefactor": 12.6}], "hfac*": [{"step": "hfac* + CH3OH* → Hhfac* + CH3O*", "values": "as above"}, {"step": "hfac* → CHC(CF3)O* + CF3CO*", "rev-vdW-DF2": [-0.39, 0.44, 8.8, 9.6, 10.2], "r²SCAN+rVV10": [-0.33, 0.55, 7.6, 8.6, 9.3], "optB88-vdW": [-0.39, 0.38, 9.4, 10.1, 10.6], "RPBE": [-1.02, 0.1, 12.4, 12.6, 12.7], "bonds_at_the_saddle": "C–C 2.14 Å", "log10_prefactor": 13.5}, {"step": "hfac* → CF3C(O)CC(CF3)O* + H*", "rev-vdW-DF2": [-0.09, 0.68, 7.6, 8.6, 9.4], "r²SCAN+rVV10": [-0.07, 0.7, 7.4, 8.5, 9.3], "optB88-vdW": [-0.1, 0.78, 6.6, 7.8, 8.6], "RPBE": [-0.44, 0.65, 7.9, 8.9, 9.6], "bonds_at_the_saddle": "C–H 1.54 Å", "log10_prefactor": 14.6}]}, "the_precursor_alone": {"about": "One dose and purge of the precursor on the clean face at 400 °C, in rev-vdW-DF2's simulation.", "gases_given_off_less_taken_up_per_nm2": {"CO(g)": 6.2, "Ir(hfac)(CO)2(g)": -3.1, "CF3CHO(g)": 2.1, "H2(g)": 0.48, "CO2(g)": 0.32, "HF(g)": 0.11, "O2(g)": 0.1}, "left_on_each_nm2": {"CF*": 4.5, "CF3C(O)CC(CF3)O*": 1.1, "O*": 0.77, "CC(CF3)O*": 0.41, "CF3CO*": 0.15}, "one_of_its_routes": "Ir(hfac)(CO)2(g) → Ir(s) + CF3C(O)CC(CF3)O* + 2 CO(g) + 1/2 H2(g)", "steps": [{"step": "Ir(hfac)(CO)2(g) → Ir(hfac)(CO)2*", "values": "as above"}, {"step": "Ir(hfac)(CO)2* → Ir(hfac)(CO)* + CO*", "values": "as above"}, {"step": "Ir(hfac)(CO)* → Ir(CO)* + hfac*", "note": "Its top is the highest of several saddles.", "rev-vdW-DF2": [0.27, 0.68, 5.7, 6.9, 7.8], "r²SCAN+rVV10": [0.24, 0.67, 5.9, 7.1, 7.9], "optB88-vdW": [0.35, 0.74, 5.1, 6.4, 7.4], "RPBE": [0.34, 0.74, 5.1, 6.4, 7.4], "bonds_at_the_saddle": "Ir–O 3.19 Å", "log10_prefactor": 13.0}, {"step": "hfac* → CF3C(O)CC(CF3)O* + H*", "values": "as above"}, {"step": "Ir(CO)* → Ir* + CO*", "rev-vdW-DF2": [0.11, 0.48, 7.4, 8.2, 8.8], "r²SCAN+rVV10": [0.08, 0.45, 7.6, 8.4, 9.0], "optB88-vdW": [0.12, 0.52, 6.9, 7.9, 8.5], "RPBE": [0.26, 0.73, 4.7, 6.0, 7.0], "bonds_at_the_saddle": "Ir–C 2.27 Å", "log10_prefactor": 12.4}, {"step": "CO* → CO(g)", "times": "2", "values": "as above"}, {"step": "2 H* → H2*", "times": "1/2", "values": "as above"}, {"step": "H2* → H2(g)", "times": "1/2", "values": "as above"}, {"step": "Ir* → Ir(s)", "values": "as above"}]}, "by_thermodynamics": {"about": "Each reactant's most favourable overall reaction by itself or with the film, whatever its rate, among the calculated solids and this network's gases, by rev-vdW-DF2's free energy at 300 °C.", "Ir(hfac)(CO)2": {"reaction": "Ir(hfac)(CO)2(g) → 5/6 IrF6(s) + 1/6 Ir(s) + 5 C(s) + 2 CO2(g) + HF(g)", "electronic energy, and free energy at 200, 300 and 400 °C with each gas at 1 bar, in eV": {"rev-vdW-DF2": [-0.59, -1.8, -2.03, -2.26], "r²SCAN+rVV10": [-0.62, -1.82, -2.05, -2.28], "optB88-vdW": [-0.9, -2.1, -2.33, -2.56], "RPBE": [0.02, -1.19, -1.42, -1.65]}, "agreement": "The functionals agree on the sign at 300 °C, where they differ by up to 0.91 eV, or 46% of its mean size."}, "CH3OH": {"reaction": "CH3OH(g) → 1/4 CO2(g) + 3/4 CH4(g) + 1/2 H2O(g)", "electronic energy, and free energy at 200, 300 and 400 °C with each gas at 1 bar, in eV": {"rev-vdW-DF2": [-0.68, -0.99, -1.04, -1.09], "r²SCAN+rVV10": [-0.7, -1.01, -1.06, -1.11], "optB88-vdW": [-0.68, -0.99, -1.04, -1.1], "RPBE": [-0.78, -1.09, -1.15, -1.2]}, "agreement": "The functionals agree on the sign at 300 °C, where they differ by up to 0.11 eV, or 10% of its mean size."}}, "decomposition_in_the_gas": {"method": "Single points in Gaussian bases in our DFT code, on PBE0-D3(BJ) structures, for the single steps that a search with the learned potential OrbMol-v2 found likeliest. Saddles have transition-state theory's rates, and bonds that break without one a ceiling, from rejoining at every collision. The rates are for 10 Pa of the vapour in 100 Pa of N2, and are forward ones alone, so less is lost where the products rejoin. Surfaces, chains and routes of several steps aren't counted, and can be far faster. Against 5 measured rates of silanes' and aluminium alkyls' eliminations at high pressure, the rates were off by a mean factor of 18.1 in ωB97M-V, 19.8 in PBE0-D3(BJ) and 86.0 in r²SCAN-D4. As free-energy barriers, in ωB97M-V, 8 differences between them of over 0.2 eV (0.68 on average) were 29% off, and 100% had the right sign. So ωB97M-V missed our pass mark (tenfold, with differences under 50% off and 85% right in sign). No transition metal's rate was checked, nor the slowing at low pressure. These rates aren't in the simulation.", "Ir(hfac)(CO)2": {"fastest_at_400_°C": "Ir(hfac)(CO)2 → Ir(hfac)(CO) + CO", "log10 of a ceiling on the calculated channels' forward rate per second at 200, 300 and 400 °C": {"ωB97M-V": [-11.9, -6.6, -2.9], "PBE0-D3(BJ)": [-14.6, -9.0, -4.9], "r²SCAN-D4": [-12.3, -7.7, -4.5], "ωB97M(2)": [-13.8, -8.2, -4.3], "CCSD(T)": [-13.0, -7.5, -3.6]}}, "CH3OH": {"fastest_at_400_°C": "CH3OH → CH3 + OH", "log10 of a ceiling on the calculated channels' forward rate per second at 200, 300 and 400 °C": {"ωB97M-V": [-27.2, -20.1, -15.0], "PBE0-D3(BJ)": [-26.3, -19.3, -14.4], "r²SCAN-D4": [-24.5, -17.9, -13.2], "ωB97M(2)": [-27.5, -20.3, -15.2], "CCSD(T)": [-26.8, -19.7, -14.8]}}}}, "simulated_growth": {"about": "Simulated every 25 °C. Growth is the metal's atoms a nm² in the last cycle, and counts from 0.15. It's unlimited, as in chemical vapour deposition, if it's over 30 or if a dose of the precursor by itself still deposits over a quarter as much after 200 to 1,900 s of it, on the shared steps, which lack any traps or routes that this cycle's add. That deposit may then still be changing, by tenfold or more. What one reactant deposits otherwise is named at about that share, and etching is a net loss of the metal. Such rates assume an endless supply of gas. Self-limited growth needn't be saturated, since the cycle may clear the residues that stop a reactant by itself. A window is where growth is self-limited, the metal's share of the deposit is within 9 at.% of the film's, the precursor doesn't go on depositing with its residues, and no foreign solid is named. One is named only if it's favoured at the end of every dose (in unlimited growth, of the precursor's), among the elements and the incomplete set of compounds, nearly all binary, that were calculated. The face also has to hold over one atom a nm² of each of its foreign elements, even if only in whole ligands, so a solid may be favoured within a window too. Of several, the one that gains most for each of its atoms is named, though another may be more stable. All four functionals put every checked deposition from a halide, a carbonyl or RuO4 too far uphill, by about half of its enthalpy's mean size, so a lack of growth, or etching, may be false even where they agree.", "doubt": "The precursor's carbon has no sink in the model's main runs, so any that stays shuts the face, and limits the growth by assumption. A lack of deposition by the precursor alone, or a window's upper end, is therefore no sign that it's stable. In the other limit, if its carbon can also become graphite with no barrier, which may be too easy, the precursor alone still stops up to 650 °C in rev-vdW-DF2. Other residues, or fragments that don't reach bare C, can still shut the face, so that is no sign of stability either.", "rev-vdW-DF2": {"outcomes": {"50 to 525 °C": "no growth of Ir, with solid C favoured", "550 to 650 °C": "self-limited growth, with solid C favoured"}, "°C": [100, 150, 200, 250, 300, 350, 400], "Ir in a cycle": [0, 0.012, 0, 0, 0, 0, 0], "Ir from the precursor alone, with no sink for its carbon": [0, 0.011, 0, 0, 0, 0, 0], "Ir from the precursor alone, if its residues can form solids, and its carbon graphite, with no barrier": [0, 0.013, 0, 0, 0, 0, 0], "still_changing_in_the_last_cycle": "175 °C", "earlier_cycles_that_did_grow_where_the_last_doesn't,_if_ten_or_more": {"200 °C": 16}, "C left in broken ligands by its first dose": [6.0, 6.3, 6.9, 11, 12, 12, 11], "at_400_°C_where_the_cycles_give_no_growth": {"left_on_each_nm2": {"CF*": 8.5, "O*": 2.7, "CCF3*": 0.43, "CF3C(O)CC(CF3)O*": 0.36}}}, "r²SCAN+rVV10": {"outcomes": {"50 to 575 °C": "no growth of Ir, with solid C favoured", "600 to 650 °C": "self-limited growth, with solid C favoured"}, "°C": [100, 150, 200, 250, 300, 350, 400], "Ir in a cycle": [0, 0, 0.014, 0, 0, 0, 0], "Ir from the precursor alone, with no sink for its carbon": [0, 0, 0, 0, 0, 0, 0], "Ir from the precursor alone, if its residues can form solids, and its carbon graphite, with no barrier": [0, 0, 0.0057, 0, 0, 0, 0], "still_changing_in_the_last_cycle": "175 to 200 °C", "earlier_cycles_that_did_grow_where_the_last_doesn't,_if_ten_or_more": {"200 °C": 18, "225 °C": 15}, "C left in broken ligands by its first dose": [6.8, 6.3, 6.6, 8.8, 12, 12, 12], "at_400_°C_where_the_cycles_give_no_growth": {"left_on_each_nm2": {"CF*": 8.7, "O*": 2.7, "CF3C(O)CC(CF3)O*": 0.47, "CCF3*": 0.2}}}, "optB88-vdW": {"outcomes": {"50 to 525 °C": "no growth of Ir, with solid C favoured", "550 to 650 °C": "self-limited growth, with solid C favoured"}, "°C": [100, 150, 200, 250, 300, 350, 400], "Ir in a cycle": [0, 0.019, 0, 0, 0, 0, 0], "Ir from the precursor alone, with no sink for its carbon": [0, 0.016, 0, 0, 0, 0, 0], "Ir from the precursor alone, if its residues can form solids, and its carbon graphite, with no barrier": [0, 0.018, 0, 0, 0, 0, 0], "still_changing_in_the_last_cycle": "150 °C", "earlier_cycles_that_did_grow_where_the_last_doesn't,_if_ten_or_more": {"175 °C": 14}, "C left in broken ligands by its first dose": [6.4, 6.5, 7.6, 12, 13, 13, 12], "at_400_°C_where_the_cycles_give_no_growth": {"left_on_each_nm2": {"CF*": 7.5, "O*": 3.0, "CF3C(O)CC(CF3)O*": 0.69, "CCF3*": 0.41}}}, "RPBE": {"outcomes": {"50 to 300 °C": "no growth of Ir", "325 to 350 °C": "no growth of Ir, with solid C favoured", "375 to 450 °C": "no growth of Ir", "475 to 650 °C": "no growth of Ir, with solid C favoured"}, "°C": [100, 150, 200, 250, 300, 350, 400], "Ir in a cycle": [0, 0, 0, 0, 0, 0, 0], "Ir from the precursor alone, with no sink for its carbon": [0, 0, 0, 0, 0, 0, 0], "Ir from the precursor alone, if its residues can form solids, and its carbon graphite, with no barrier": [0, 0, 0, 0, 0, 0, 0], "C left in broken ligands by its first dose": [0, 0, 0, 0, 0, 0, 0], "at_400_°C_where_the_cycles_give_no_growth": {"left_on_each_nm2": {"C*": 0.95, "O*": 0.083}, "most_limiting_step": "The face is still slowly filling with C, of which the doses remove less than they bring."}}, "rev-vdW-DF2, if every adsorbate crowds every other": {"50 to 575 °C": "no growth of Ir, with solid C favoured", "600 to 650 °C": "self-limited growth, with solid C favoured"}}, "one_simulated_cycle": {"about": "Cycle 48 of rev-vdW-DF2's simulation at 550 °C, on each nm². Only the largest amounts are given.", "doses": [{"dose": "Ir(hfac)(CO)2", "gases_given_off_less_taken_up": {"CO(g)": 5.8, "Ir(hfac)(CO)2(g)": -1.7, "H2(g)": 0.71, "CO2(g)": 0.18, "HF(g)": 0.17, "CF3CHO(g)": 0.034, "C2H2(g)": 0.014}, "left_after_its_purge": {"CF*": 10, "O*": 0.46}}, {"dose": "CH3OH", "gases_given_off_less_taken_up": {"H2(g)": 660, "CH3OH(g)": -400, "CO(g)": 270, "HCHO(g)": 130, "HF(g)": 9.7, "C2H2(g)": 3.3, "CO2(g)": 0.74}, "left_after_its_purge": {"C*": 3.9, "CF*": 0.56, "C2*": 0.099}}]}, "simulated_window_up_to_400_°C": {"rev-vdW-DF2": "none", "r²SCAN+rVV10": "none", "optB88-vdW": "none", "RPBE": "none", "agreement": "No functional has one.", "rev-vdW-DF2, if every adsorbate crowds every other": "none"}}